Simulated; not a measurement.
{"material": "amorphous Ta₀.₇Ti₀.₃O₂.₃₅ on 4H-SiC", "family": "amorphous insulators on GaN and silicon carbide", "design": {"channel": "4H-SiC", "host": "Ta", "guest": "Ti", "share": 0.3, "nitrogen": 0}, "what": "one cell of amorphous Ta₀.₇Ti₀.₃O₂.₃₅", "formula": "Ta20Ti9O68", "method": "Quenched from the melt with the learned potential PET-MAD, which also gave the vibrations, and relaxed with its cell in r²SCAN (our DFT code). The gap with vibrations is from one snapshot, so its difference from the gap at rest is noisy. A gap is at Γ. It passes over one filled level for every 20 anions, and up to as many empty ones that are spread over fewer than ten atoms. The optical permittivity is from r²SCAN in VASP.", "check_against_measurements": {"summary": "Barriers for holes were compared with 18 photoemission values from three groups, mostly of simple oxides on GaN. A change of insulator within one group's values was 0.63 eV off, against 1.03 eV for predicting no change, but among the metal oxides alone it was hardly better than predicting no change. Barriers for electrons failed the same check (1.6 eV off, no better than no change), and oxynitrides, the interface's own dipole and the other properties are unchecked.", "properties": {"barrier for holes": {"bar": "missed, with an error in a change of 0.63 eV, where 0.5 was allowed and predicting no change gives 1.03", "least_change_taken_as_resolved": "0.65 eV"}}, "failed": {"barrier for electrons": "an error in a change of 1.63 eV, against a bar of 0.50 and 1.60 for predicting no change"}}, "known_limit": "Against 12 measured cases on GaN and SiC, ten of this method's conduction edges were within about 0.8 eV, as often high as low. MgO's was about 3 eV too low, and that of an oxide of Al and Ti 1.5 eV too high. So a change in the barrier for electrons between insulators was no better than predicting none.", "caveats": ["By our own rule, a cell is partly crystallised if its cations' strongest Bragg peak is over half a perfect crystal's. Glassy ones have 0.15 to 0.4 of it, and some lie between.", "The hybrid's gaps of these glasses can miss those of real films by about 2 eV either way. Silica's is 9.9 eV against a measured 8.9 (Afanas'ev and Stesmans, 2000), and MgO's barriers on GaN are 2.3 eV for holes and 0.1 for electrons, against a measured 1.2 and 2.8 (Supardan and colleagues, 2019)."], "quench_ps": 14.7, "partly_crystallised": false, "density_g_cm3": 5.874, "optical_permittivity_zz": 4.188, "gap_ev": {"r2scan": 3.594, "hse06": 4.772, "dielectric_dependent_pbe0": 5.43, "dielectric_dependent_pbe0_with_vibrations": 5.341}, "cations": {"Ta": {"anions_around": 5.45, "median_bond_angstrom": 1.942}, "Ti": {"anions_around": 5.333, "median_bond_angstrom": 1.894}}, "largest_force_left_ev_angstrom": 0.04, "structure_from_learned_potential": {"lattice_angstrom": [[11.383, 0.0, 0.0], [0.0, 11.383, 0.0], [0.0, 0.0, 11.383]], "sites_fractional": [["O", 0.3258, 0.8992, 0.9151], ["Ti", 0.0431, 0.0109, 0.7559], ["O", 0.9772, 0.7977, 0.5093], ["O", 0.5275, 0.3669, 0.7621], ["Ta", 0.8465, 0.6185, 0.2462], ["O", 0.0708, 0.1556, 0.8148], ["O", 0.5629, 0.5482, 0.4554], ["Ti", 0.1632, 0.2991, 0.5076], ["O", 0.9028, 0.9667, 0.6948], ["O", 0.1219, 0.9277, 0.3689], ["Ta", 0.4956, 0.53, 0.7999], ["O", 0.9153, 0.7326, 0.7304], ["O", 0.3722, 0.1926, 0.9524], ["O", 0.4976, 0.7715, 0.5008], ["O", 0.7101, 0.2896, 0.049], ["Ta", 0.3684, 0.0325, 0.0137], ["Ta", 0.6565, 0.9953, 0.8428], ["Ta", 0.3207, 0.3429, 0.9939], ["O", 0.1094, 0.6007, 0.6316], ["Ta", 0.7525, 0.9003, 0.1222], ["O", 0.4231, 0.2269, 0.5811], ["O", 0.7113, 0.0777, 0.0795], ["O", 0.9231, 0.2778, 0.6939], ["Ta", 0.6004, 0.2056, 0.1466], ["O", 0.3917, 0.9875, 0.5765], ["O", 0.19, 0.7014, 0.8089], ["O", 0.7851, 0.9847, 0.2702], ["O", 0.6207, 0.8966, 0.7137], ["O", 0.7582, 0.7333, 0.1742], ["O", 0.6175, 0.5686, 0.6912], ["O", 0.3506, 0.9122, 0.1413], ["O", 0.2046, 0.0606, 0.0467], ["Ta", 0.5711, 0.2551, 0.6485], ["O", 0.1596, 0.3349, 0.6645], ["O", 0.4148, 0.5238, 0.2802], ["O", 0.1853, 0.3579, 0.9057], ["O", 0.7687, 0.9452, 0.5039], ["O", 0.5171, 0.0119, 0.9202], ["O", 0.2163, 0.7952, 0.5178], ["O", 0.6896, 0.3563, 0.5735], ["Ta", 0.8527, 0.8357, 0.5988], ["Ta", 0.0319, 0.6394, 0.7901], ["Ta", 0.7042, 0.5551, 0.5465], ["O", 0.2534, 0.3715, 0.397], ["O", 0.1875, 0.1411, 0.4894], ["O", 0.9801, 0.6378, 0.9492], ["O", 0.884, 0.5024, 0.1334], ["O", 0.7686, 0.5539, 0.3702], ["Ta", 0.259, 0.6642, 0.6258], ["Ti", 0.4736, 0.9258, 0.2581], ["O", 0.3457, 0.0103, 0.3689], ["O", 0.4189, 0.4595, 0.9415], ["O", 0.4766, 0.0823, 0.1431], ["O", 0.3677, 0.7824, 0.7048], ["O", 0.1512, 0.9762, 0.648], ["O", 0.4147, 0.7663, 0.2849], ["O", 0.9226, 0.3199, 0.9448], ["Ti", 0.4461, 0.6381, 0.4019], ["Ta", 0.8706, 0.3248, 0.5532], ["O", 0.6743, 0.2051, 0.2863], ["O", 0.9911, 0.4767, 0.8041], ["O", 0.0149, 0.3355, 0.4674], ["Ta", 0.8908, 0.4898, 0.9629], ["O", 0.7497, 0.5181, 0.912], ["O", 0.4756, 0.3217, 0.1362], ["O", 0.4815, 0.6805, 0.8804], ["O", 0.9177, 0.8931, 0.098], ["Ta", 0.7287, 0.0702, 0.401], ["O", 0.7427, 0.7137, 0.5595], ["O", 0.3256, 0.5926, 0.4939], ["O", 0.6201, 0.1403, 0.7512], ["O", 0.973, 0.6985, 0.3044], ["O", 0.8033, 0.0968, 0.8674], ["O", 0.5634, 0.0078, 0.3667], ["Ti", 0.4547, 0.1196, 0.4532], ["O", 0.1376, 0.8466, 0.1317], ["Ta", 0.274, 0.7616, 0.1734], ["O", 0.9652, 0.1134, 0.0732], ["Ti", 0.0675, 0.3139, 0.7914], ["O", 0.0569, 0.923, 0.8928], ["O", 0.5897, 0.879, 0.1691], ["O", 0.3593, 0.5507, 0.717], ["O", 0.4397, 0.2375, 0.3466], ["Ti", 0.3364, 0.7471, 0.8841], ["Ta", 0.3649, 0.3705, 0.2728], ["Ti", 0.4831, 0.8617, 0.6235], ["Ta", 0.2296, 0.9802, 0.4933], ["O", 0.724, 0.8882, 0.9532], ["Ta", 0.8357, 0.1838, 0.9978], ["O", 0.2543, 0.3628, 0.1469], ["O", 0.8324, 0.1844, 0.4649], ["O", 0.8581, 0.4927, 0.5728], ["O", 0.1969, 0.6872, 0.299], ["Ta", 0.0586, 0.9691, 0.0482], ["O", 0.6097, 0.14, 0.5156], ["Ti", 0.093, 0.7755, 0.3918], ["O", 0.299, 0.6805, 0.0354]]}, "structure_after_r2scan": {"lattice_angstrom": [[10.815, 0.185, 0.052], [0.185, 11.567, 0.033], [0.052, 0.033, 11.613]], "sites_fractional": [["O", 0.3617, 0.883, 0.9372], ["Ti", 0.0003, 0.0336, 0.7507], ["O", 0.9603, 0.7932, 0.5173], ["O", 0.5353, 0.3598, 0.7573], ["Ta", 0.8388, 0.6225, 0.2409], ["O", 0.0619, 0.1649, 0.8088], ["O", 0.5395, 0.5269, 0.4708], ["Ti", 0.2097, 0.2918, 0.5285], ["O", 0.8462, 0.9644, 0.712], ["O", 0.0985, 0.9244, 0.3784], ["Ta", 0.5422, 0.5198, 0.814], ["O", 0.9117, 0.7433, 0.7358], ["O", 0.388, 0.195, 0.9582], ["O", 0.4567, 0.7401, 0.5363], ["O", 0.7183, 0.2995, 0.0572], ["Ta", 0.3971, 0.0321, 0.0122], ["Ta", 0.6838, 0.9967, 0.8173], ["Ta", 0.3293, 0.3431, 0.9966], ["O", 0.1297, 0.6182, 0.668], ["Ta", 0.7615, 0.9125, 0.1156], ["O", 0.4031, 0.2484, 0.5734], ["O", 0.7291, 0.09, 0.0813], ["O", 0.9159, 0.2994, 0.6943], ["Ta", 0.6099, 0.211, 0.153], ["O", 0.3824, 0.9745, 0.5849], ["O", 0.1776, 0.6978, 0.8757], ["O", 0.7825, 0.9852, 0.2714], ["O", 0.6253, 0.8799, 0.71], ["O", 0.779, 0.7471, 0.159], ["O", 0.6505, 0.5474, 0.6868], ["O", 0.3525, 0.9231, 0.1534], ["O", 0.2208, 0.0582, 0.0257], ["Ta", 0.5651, 0.2562, 0.6367], ["O", 0.1704, 0.3428, 0.6756], ["O", 0.4118, 0.5219, 0.2774], ["O", 0.1874, 0.3548, 0.9093], ["O", 0.7564, 0.9397, 0.5034], ["O", 0.5359, 0.0212, 0.9039], ["O", 0.2097, 0.7994, 0.5224], ["O", 0.6882, 0.3507, 0.5626], ["Ta", 0.8252, 0.8249, 0.6065], ["Ta", 0.0303, 0.65, 0.8099], ["Ta", 0.7014, 0.5418, 0.5282], ["O", 0.2545, 0.3773, 0.4014], ["O", 0.2347, 0.1384, 0.4887], ["O", 0.928, 0.6428, 0.9511], ["O", 0.8641, 0.5034, 0.1258], ["O", 0.7257, 0.5826, 0.3504], ["Ta", 0.2903, 0.6561, 0.6264], ["Ti", 0.4759, 0.9176, 0.2652], ["O", 0.3364, 0.9888, 0.3728], ["O", 0.4276, 0.4551, 0.9352], ["O", 0.4888, 0.0897, 0.1404], ["O", 0.3441, 0.7856, 0.7278], ["O", 0.0967, 0.0017, 0.6263], ["O", 0.4322, 0.7635, 0.2928], ["O", 0.9238, 0.3338, 0.9429], ["Ti", 0.432, 0.6257, 0.3991], ["Ta", 0.8835, 0.3117, 0.5427], ["O", 0.6822, 0.2074, 0.2919], ["O", 0.9854, 0.4889, 0.8163], ["O", 0.0463, 0.2979, 0.4866], ["Ta", 0.8609, 0.4941, 0.9606], ["O", 0.701, 0.5062, 0.9083], ["O", 0.4766, 0.3276, 0.1379], ["O", 0.4994, 0.6712, 0.8713], ["O", 0.9363, 0.9161, 0.1073], ["Ta", 0.7266, 0.066, 0.4028], ["O", 0.7306, 0.7015, 0.5534], ["O", 0.2972, 0.5863, 0.4788], ["O", 0.6272, 0.1325, 0.726], ["O", 0.9699, 0.6763, 0.3195], ["O", 0.8182, 0.1132, 0.8616], ["O", 0.5563, 0.009, 0.3667], ["Ti", 0.429, 0.1189, 0.4458], ["O", 0.1526, 0.8386, 0.0897], ["Ta", 0.2846, 0.7683, 0.1709], ["O", 0.9867, 0.1247, 0.0598], ["Ti", 0.0669, 0.324, 0.7951], ["O", 0.0473, 0.9364, 0.8706], ["O", 0.5924, 0.8871, 0.1575], ["O", 0.3919, 0.5556, 0.7105], ["O", 0.4247, 0.2263, 0.3331], ["Ti", 0.346, 0.7364, 0.9033], ["Ta", 0.3551, 0.3725, 0.269], ["Ti", 0.4684, 0.8512, 0.642], ["Ta", 0.214, 0.9691, 0.4967], ["O", 0.7444, 0.9083, 0.9483], ["Ta", 0.8469, 0.1928, 0.9949], ["O", 0.2449, 0.3702, 0.1447], ["O", 0.84, 0.1675, 0.4746], ["O", 0.8646, 0.4747, 0.5082], ["O", 0.1982, 0.7064, 0.2944], ["Ta", 0.0728, 0.9736, 0.0244], ["O", 0.5926, 0.1443, 0.5039], ["Ti", 0.084, 0.7721, 0.4032], ["O", 0.3389, 0.6704, 0.0571]]}, "run_times": ["r²SCAN and HSE06 on the channel's crystal in our DFT code (8 atoms): 8 s on 16 vCPUs (Intel Xeon).", "melt, quench and vibrations of the glass with PET-MAD, 6 runs (97 atoms): 1,392 to 2,177 s each on 4 vCPUs (AMD EPYC).", "r²SCAN relaxation of the glass in our DFT code, 6 runs (97 atoms): 193 to 1,051 s each on 16 vCPUs (AMD EPYC, Intel Xeon).", "levels of the glass in our DFT code, once with HSE06 and twice with dielectric-dependent PBE0, 6 runs (97 atoms): 262 to 552 s each on 16 vCPUs (AMD EPYC, Intel Xeon).", "melt and quench of the insulator on the channel with PET-MAD, 10 runs (274 atoms): 732 to 4,322 s each on 16 vCPUs (AMD EPYC, Intel Xeon).", "r²SCAN relaxation of the stack in our DFT code, 10 runs (370 atoms): 212 to 464 s each on 16 vCPUs (AMD EPYC)."]}